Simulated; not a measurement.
{"formula": "YMn2Al5", "space_group": "I4/mmm", "property": "altermagnetism and spin splitting", "method": {"name": "r²SCAN", "program": "dft", "known_error": "Its classing of a given order agreed with a second analysis for all 137 antiferromagnets in our tests, so it is as sure as the calculated order and structure."}, "notes": ["The remaining notes are on the crystal's structure and ground state.", "r²SCAN can give a metal moments that are too large, or that the real one lacks, and can choose the wrong order."], "values": {"is_altermagnet": false, "largest_spin_moment_within_a_sphere_μB": 3.24}, "structure": {"cell": {"a": 4.086, "c": 15.908}, "sites": [["Y", "2a", 0, 0, 0], ["Mn", "4e", 0, 0, 0.242], ["Al", "2b", 0, 0, 0.5], ["Al", "8g", 0, 0.5, 0.1417]], "relaxed_in": "r²SCAN", "starting_structure": "a calculated one from the Alexandria database"}, "ground_state": {"method": "r²SCAN", "program": "dft", "energy_above_hull_meV_per_atom": 59, "magnetic_order": "antiferromagnetic"}, "notes_on_the_results": {"notes": ["In the calculated order, spins are parallel out to 6.47 Å, and opposed in all of the Mn–Mn pairs at 7.70 Å and in none at 8.17 Å. The real crystal's pattern can be another.", "It isn't an altermagnet, since a translation takes one spin's atoms to the other's, which makes the two spins' bands the same at every k-point. None of the orders that were searched is one."]}}